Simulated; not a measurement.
{"formula": "C8H8AgN3O3", "space_group": "P-1", "property": "refractive index and optical absorption", "method": {"name": "r²SCAN+rVV10 by independent particles, moved to HSE06's gap, without excitons, local fields, phonons or spin–orbit coupling", "program": "dft", "known_error": "In our tests on 54 crystals with direct gaps over 1.2 eV, it missed the refractive index measured below the gap by 3% on average, while Abbe numbers were about a quarter too high, and absorption near the edge was often only half the measured."}, "notes": ["Local fields would lower the index and the absorption most for light polarised perpendicular to its chains.", "The onsets share the error of HSE06's gap. In our tests on 80 compounds of Cu or Ag, HSE06 missed the measured gap by 0.35 eV on average, and was usually too narrow.", "The remaining notes are on the crystal's structure and ground state.", "r²SCAN+rVV10 puts Cu's and Ag's filled d levels too high, so such a compound's gap is typically 0.6 to 1.1 eV too narrow, and can close."], "structure": {"cell": {"a": 6.691, "b": 8.008, "c": 9.38, "alpha": 70.16, "beta": 73.38, "gamma": 73.57}, "sites": [["Ag", "2i", 0.0315, 0.3492, 0.1977], ["C", "2i", 0.1851, 0.3068, 0.5006], ["C", "2i", 0.2336, 0.0723, 0.9868], ["C", "2i", 0.2343, 0.908, 0.1036], ["C", "2i", 0.3149, 0.0775, 0.8301], ["C", "2i", 0.3206, 0.3455, 0.588], ["C", "2i", 0.3178, 0.7519, 0.0572], ["C", "2i", 0.4066, 0.9196, 0.7834], ["C", "2i", 0.4039, 0.758, 0.8995], ["O", "2i", 0.0937, 0.1748, 0.568], ["O", "2i", 0.1847, 0.4084, 0.3656], ["O", "2i", 0.1986, 0.8123, 0.575], ["N", "2i", 0.1584, 0.2469, 0.9941], ["N", "2i", 0.1857, 0.3559, 0.8536], ["N", "2i", 0.2799, 0.257, 0.7528], ["H", "2i", 0.0946, 0.8225, 0.5137], ["H", "2i", 0.1661, 0.904, 0.224], ["H", "2i", 0.1773, 0.9347, 0.5829], ["H", "2i", 0.2906, 0.4907, 0.5729], ["H", "2i", 0.3153, 0.6223, 0.1447], ["H", "2i", 0.4882, 0.2985, 0.5376], ["H", "2i", 0.4741, 0.9228, 0.6632], ["H", "2i", 0.4692, 0.6324, 0.8676]], "relaxed_in": "r²SCAN+rVV10", "starting_structure": "a measured one from the Crystallography Open Database"}, "values": {"refractive_index_at_long_wavelengths": 1.81, "electronic_permittivity": 3.29, "refractive_index_at_589_nm": 1.87, "refractive_index_at_589_nm_by_polarisation": {"at 3° from a": 1.6, "at 25° from c": 1.94, "at 36° from b": 2.04}, "birefringence_at_long_wavelengths": 0.378, "birefringence_at_589_nm": 0.432, "abbe_number": 20, "onset_of_direct_absorption_at_1_per_μm_eV": 3.91, "onset_above_band_gap_eV": 0.1, "onset_of_direct_absorption_at_10_per_μm_eV": 4.03, "direct_absorption_at_589_nm_per_μm": 0, "efficiency_of_an_ideal_solar_cell_0.5_μm_thick_by_direct_absorption_percent": 0.1}, "ground_state": {"method": "r²SCAN+rVV10", "program": "dft", "energy_above_hull_meV_per_atom": 258, "magnetic_order": "none"}, "notes_on_the_results": {"notes": ["Every transition is moved up by 1.02 eV, which makes the least direct gap 3.81 eV, as in HSE06. That is also its band gap.", "The transition across r²SCAN+rVV10's least direct gap, at Γ, is forbidden or nearly so: its Kane energy 2|p|²/m is under 0.01 eV. The first transition at that point whose mean Kane energy is 1 eV or more lies 0.96 eV higher.", "Some polarisation reaches 1 per μm at 3.86 eV, and at 4.23 eV all of them do, a spread of 0.37 eV. The first polarisation lies at 51° from c and the last at 18° from a, 85° apart.", "Up to 11 eV, the mean ε₂, smoothed, has peaks of 1.7 at 4.1 eV, 3.2 at 4.8 eV, 2.6 at 6.7 eV and 1.9 at 8.9 eV.", "The remaining notes are on the crystal's structure and ground state.", "Its volume ends 5% smaller than in the measured structure from which it began. The calculation leaves out thermal and zero-point expansion."]}, "run_times": {"this_property": ["HSE06 single point with band energies (46 atoms, 24 k-points, bands at 4 k-points): 33 s on 32 vCPUs (AMD EPYC).", "r²SCAN+rVV10 single point with independent-particle optics, 2 runs (46 atoms, 48 k-points): 26 s (1 k-point for the optics, 64 empty bands) and 6.0 min (109 empty bands) on 16 vCPUs (AMD EPYC).", "Together these used 2.0 vCPU-hours."]}}